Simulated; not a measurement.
{"formula": "C4H14Cl4N2Sn", "space_group": "P2_1/c", "property": "refractive index and optical absorption", "method": {"name": "r²SCAN+rVV10 by independent particles, moved to HSE06's gap, without excitons, local fields, phonons or spin–orbit coupling", "program": "dft", "known_error": "In our tests on three crystals of molecules or rare-gas atoms the refractive index was 6 to 9% too high, partly because their relaxed cells are denser than the measured ones."}, "notes": ["The onsets rest on HSE06's gap, which is too narrow in such crystals, and leave out excitons, which lower a real edge and so take back much of that error, or reverse it. In our two tests, that gap lay 0.3 and 0.4 eV above the measured edge of absorption.", "If this is a halide perovskite, its gap with the coupling is far too narrow: in our tests by 0.5 eV with germanium, and in static cubic cells by 1.1 to 2.1 with tin and 1.5 with lead.", "Coordinates of k are in the reciprocal axes of the conventional cell.", "The remaining notes are on the crystal's structure and ground state.", "In a crystal of molecules, the gap in r²SCAN+rVV10 was typically 35 to 45% narrower than by G₀W₀ in our tests."], "values": {"refractive_index_at_long_wavelengths": 1.68, "electronic_permittivity": 2.83, "refractive_index_at_589_nm": 1.7, "refractive_index_at_589_nm_by_polarisation": {"at 49° from a": 1.7, "along b": 1.7, "at 28° from c": 1.72}, "birefringence_at_long_wavelengths": 0.019, "birefringence_at_589_nm": 0.02, "abbe_number": 44, "onset_of_direct_absorption_at_1_per_μm_eV": 5.12, "onset_above_band_gap_eV": 0.07, "onset_of_direct_absorption_at_10_per_μm_eV": 5.49, "direct_absorption_at_589_nm_per_μm": 0, "efficiency_of_an_ideal_solar_cell_0.5_μm_thick_by_direct_absorption_percent": 0.0}, "structure": {"cell": {"a": 6.266, "b": 7.982, "c": 11.914, "beta": 110.12}, "sites": [["N", "4e", 0.2966, 0.1728, 0.071], ["H", "4e", 0.1518, 0.0993, 0.598], ["H", "4e", 0.1522, 0.1305, 0.4498], ["H", "4e", 0.3451, 0.1941, 0.2539], ["H", "4e", 0.3928, 0.1354, 0.0212], ["H", "4e", 0.4098, 0.0802, 0.5676], ["H", "4e", 0.4028, 0.7161, 0.283], ["H", "4e", 0.4736, 0.015, 0.2146], ["Sn", "2a", 0, 0, 0], ["C", "4e", 0.2485, 0.1472, 0.5445], ["C", "4e", 0.4376, 0.1478, 0.1979], ["Cl", "4e", 0.0111, 0.0695, 0.8034], ["Cl", "4e", 0.2773, 0.7223, 0.5175]], "relaxed_in": "r²SCAN+rVV10", "starting_structure": "a measured one from the Crystallography Open Database"}, "ground_state": {"method": "r²SCAN+rVV10", "program": "dft", "energy_above_hull_meV_per_atom": 101, "magnetic_order": "none"}, "notes_on_the_results": {"notes": ["Every transition is moved up by 0.92 eV, which makes the least direct gap 5.09 eV, as in HSE06. The band gap in HSE06 is 5.05 eV, and without phonons nothing is absorbed between the two.", "The transition across r²SCAN+rVV10's least direct gap, at a point near k = (0.01, 0.37, 0.05), is weak: its Kane energy 2|p|²/m is 0.02 eV, as a mean over polarisations. That is summed over the 2 transitions within about 0.03 eV of the lowest. The first transition at that point whose mean Kane energy is 1 eV or more lies 0.65 eV higher.", "Some polarisation reaches 1 per μm at 5.10 eV, and at 5.34 eV all of them do, a spread of 0.25 eV. The first polarisation lies along a and the last at 13° from c, 58° apart. In between, the strongest absorption falls back to 1.4 per μm, at 5.27 eV.", "Up to 12 eV, the mean ε₂, smoothed by 0.1 eV, has peaks of 1.1 at 5.7 eV, 1.5 at 7.0 eV, 3.1 at 7.6 eV and 3.6 at 9.6 eV."]}, "run_times": {"this_property": ["HSE06 single point with band energies (50 atoms, 12 k-points, bands at 9 k-points): 53 s on 16 vCPUs (Intel Xeon).", "r²SCAN+rVV10 single point with independent-particle optics (50 atoms, 36 k-points, 212 bands, k·p interpolation between the k-points): 29 s on 16 vCPUs (AMD EPYC).", "r²SCAN+rVV10 single point with independent-particle optics (50 atoms, 36 k-points, 1 k-point for the optics, 79 empty bands): 28 s on 16 vCPUs (Intel Xeon).", "Together these used 29 vCPU-minutes."]}}